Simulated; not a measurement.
{"formula": "La6CSe5", "space_group": "C2/m", "property": "optical response and colour of a metal", "method": {"name": "r²SCAN+rVV10", "program": "dft", "known_error": "In our tests on 21 metals, its reflectance near 633 nm missed the measured one by 4 percentage points in the median, but by 19 to 28 in copper, TiN and AuAl₂, and in an earlier test by 38 in VN."}, "notes": ["The spectrum is that of independent particles, without local fields or spin–orbit coupling. The free electrons' damping isn't calculated, but taken as 0.1 eV. The transitions between bands are smeared by 0.1 eV, and their lifetimes, which would smooth peaks and dips, are left out.", "A reflectance is a flat surface's at normal incidence, and the colour is that of its mirror reflection in daylight. They and ε are means over polarisations. The film is free-standing and has that mean ε, and the sunlight is AM1.5G. The sphere is far smaller than the wavelength, and a value for a range is a mean over photon energy. The dip is the lowest clear local minimum from 390 to 750 nm, and its place is only rough.", "r²SCAN+rVV10 misplaces the f levels of La, so the transitions from or to them are unreliable.", "The lowest plasmon is taken as the first energy at which ε₁ rises through zero with an ε₂ under 2, or under 5 if that zero is sharp. The strongest peak of energy loss can lie far higher."], "values": {"unscreened_plasma_energy_of_free_electrons_eV": 3.64, "least_unscreened_plasma_energy_over_polarisations_eV": 3.52, "polarisation_of_plasmon_and_onset": "none, as they are those of the mean ε", "lowest_plasmon_eV": 1.65, "interband_onset_eV": null, "width_of_clear_window_above_plasmon_eV": 0.0, "reflectance_percent": {"450 nm": 17, "550 nm": 15, "633 nm": 17, "650 nm": 16}, "permittivity_at_633_nm": {"ε1": 2.2, "ε2": 3.2}, "dip_in_reflectance": {"wavelength_nm": 720, "reflectance_percent": 12}, "interband_ε2": {"0.5 eV": 30, "0.75 eV": 12, "1 eV": 4.4, "1.25 eV": 2.3, "1.5 eV": 1.4, "2 eV": 3.0, "3 eV": 2.5, "5 eV": 8.4}, "colour_CIELAB": {"L*": 47, "a*": 2, "b*": -3, "C*": 3}, "sunlight_absorbed_by_an_opaque_piece_percent": 57, "daylight_through_a_10_nm_film_percent": 73, "width_of_hyperbolic_range_eV": 0.0, "absorption_of_a_small_sphere_in_water_um2_per_um3": {"400 to 700 nm": 13, "700 to 1350 nm": 26}, "mean_interband_ε2_from_800_to_2500_nm": 8.1}, "structure": {"cell": {"a": 7.361, "b": 12.724, "c": 7.343, "beta": 109.49}, "sites": [["La", "4i", 0.2259, 0, 0.7669], ["La", "8j", 0.2279, 0.1519, 0.2287], ["C", "2a", 0, 0, 0], ["Se", "2d", 0, 0.5, 0.5], ["Se", "4g", 0, 0.3343, 0], ["Se", "4h", 0, 0.1747, 0.5]], "relaxed_in": "r²SCAN+rVV10", "starting_structure": "a guess, made by putting other elements into another crystal's structure, and relaxing or resizing it with learned potentials"}, "ground_state": {"method": "r²SCAN+rVV10", "program": "dft", "energy_above_hull_meV_per_atom": 0, "magnetic_order": "none"}, "notes_on_the_results": {"notes": ["The free electrons' plasma energy is 3.64 eV (3.7 along a, 3.6 along b and 3.5 perpendicular to the ab plane). With the transitions between bands, the lowest plasmon lies at 1.65 eV, where the mean ε₁ rises through zero and ε₂, with the free electrons' part, is 1.7.", "Up to 8 eV, the mean ε₂ of the transitions between bands has local peaks of 4.9 at 3.6 eV and 9.4 at 5.9 eV. It is already over 1 at 0.3 eV, the lowest energy that is looked at, so no onset is given. It is over 1 at the plasmon, so no clear window, in which it would stay under 1, opens there.", "Between 0.5 and 5 eV, a small sphere of it in water absorbs with its most prominent peak at 1.46 eV, where its cross-section for each volume is 80 μm² per μm³ and ε is −3.5 + 1.8i for the polarisation that absorbs most. The sphere's plasmon needs ε₁ near −3.5 and a small ε₂.", "From 6.67 eV to 6.91 eV, ε₁ is negative for one polarisation and positive for another. But to count as hyperbolic it has to be larger in size than ε₂ in both, and no such range is 0.05 eV wide. Within that stretch it comes nearest at 6.82 eV, where ε is −0.56 + 7.8i at 33° from c and 0.53 + 7.5i along b."]}, "run_times": {"this_property": ["r²SCAN+rVV10 single point with independent-particle optics (12 atoms, 192 k-points, 238 bands, k·p interpolation between the k-points): 2.4 min on 16 vCPUs (AMD EPYC)."]}}